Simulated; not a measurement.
{"formula": "Ba2MgMoO6", "space_group": "Fm-3m", "property": "electric field gradients and quadrupole couplings", "method": {"name": "r²SCAN", "program": "dft", "known_error": "In our tests on 74 crystals, 83 quadrupole couplings of various elements lay typically 10% from the measured ones, and within 25% four times in five, though small ones can be far off."}, "notes": ["The gradients are for atoms at rest. Vzz is the tensor's principal value of largest size. A coupling is the size of eQVzz/h, for the isotope's tabulated quadrupole moment Q (Stone, IAEA, INDC(NDS)-0833, 2021).", "The remaining notes are on the crystal's structure and ground state.", "The gap in r²SCAN is typically 20 to 30% too narrow, by our tests."], "values": {"sites": {"Ba": {"Vzz_1e21_V_per_m2": 0.0}, "Mg": {"Vzz_1e21_V_per_m2": 0.0}, "Mo": {"Vzz_1e21_V_per_m2": 0.0}, "O": {"Vzz_1e21_V_per_m2": 1.32, "asymmetry": 0.0, "Vzz_axis": "along ⟨100⟩ (along its bonds to Mg and Mo)", "isotope": "17O", "quadrupole_coupling_size_MHz": 0.817, "highest_NQR_line_MHz": 0.245}}}, "structure": {"cell": {"a": 8.098}, "sites": [["Ba", "8c", 0.25, 0.25, 0.25], ["Mg", "4a", 0, 0, 0], ["Mo", "4b", 0.5, 0.5, 0.5], ["O", "24e", 0.2618, 0, 0]], "relaxed_in": "r²SCAN", "starting_structure": "a calculated one from the Materials Cloud three-dimensional crystals database, as copied in the data set Massive Atomic Diversity"}, "ground_state": {"method": "r²SCAN", "program": "dft", "energy_above_hull_meV_per_atom": 0, "magnetic_order": "none"}, "notes_on_the_results": {"notes": ["By Löwdin's projections, O's p orbital along the axis of Vzz holds 1.67 electrons, and the two across it 1.66 each on average. These counts move charge from anions to cations, so they compare only between sites with like neighbours, and to about 0.03 electron. So small an imbalance says little about the gradient."]}, "run_times": {"this_property": ["r²SCAN single point with electric field gradients (10 atoms, 7×7×7 k-mesh): 3 s on 4 vCPUs (AMD EPYC).", "r²SCAN single point (10 atoms, 7×7×7 k-mesh): 5 s on 4 vCPUs (AMD EPYC).", "Together these used 32 vCPU-seconds."]}}